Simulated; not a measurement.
{"formula": "NaBeCrS3", "space_group": "Cmcm", "property": "band gap", "method": {"name": "HSE06, without phonons or spin–orbit coupling", "program": "dft", "known_error": "In our tests on 44 magnetic insulators of 3d metals, HSE06 missed the measured gap, mostly an edge of absorption, by 0.7 eV on average, and was usually too wide."}, "notes": ["HSE06 can open a false gap in a magnetic chalcogenide, pnictide or intermetallic compound of V, Cr, Fe, Co or Ni that is really a metal, or make a real gap far too wide: in one of our tests three times the measured one.", "Coordinates of k are in the reciprocal axes of the conventional cell.", "The remaining notes are on the crystal's structure and ground state.", "r²SCAN can choose the wrong magnetic order, or give one to a crystal that really has none."], "values": {"band_gap_eV": 2.33, "gap_type": "indirect", "valence_top_at": "Γ", "conduction_bottom_at": "zone-boundary point k = (0.5, 0.5, 0)", "least_direct_gap_eV": 2.42, "least_direct_gap_at": "zone-boundary point k = (0, 1, 0)"}, "structure": {"cell": {"a": 3.516, "b": 12.792, "c": 9.321}, "sites": [["Na", "4c", 0, 0.2532, 0.25], ["Be", "4c", 0, 0.5332, 0.25], ["Cr", "4a", 0, 0, 0], ["S", "4c", 0, 0.9341, 0.25], ["S", "8f", 0, 0.3793, 0.5638]], "relaxed_in": "r²SCAN", "starting_structure": "a calculated one from the Open Quantum Materials Database"}, "ground_state": {"method": "r²SCAN", "program": "dft", "energy_above_hull_meV_per_atom": 73, "band_gap_eV": 1.6, "magnetic_order": "antiferromagnetic"}, "run_times": {"this_property": ["HSE06 single point with band energies (12 atoms, 48 k-points, bands at 4 k-points, spin-polarised): 35 s on 16 vCPUs (Intel Xeon)."]}}